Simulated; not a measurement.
{"formula": "Sr2Ni3IrSn4", "space_group": "P-4m2", "property": "Mössbauer parameters", "of": {"nucleus": "193Ir"}, "method": {"name": "r²SCAN", "program": "dft", "known_error": "These runs use the DFT code's usual PAW data, as the ground state did."}, "notes": ["The hyperfine field rests on the calculated magnetic order, leaves out its orbital and dipolar parts, which can be as large, and isn't given as a value. It has hardly been tested at this nucleus, and may be several times off.", "Spin–orbit coupling is left out, which can move the gradients at and beside Ir and Sn. In our tests it moved some heavy elements' by next to nothing, and Bi's in Bi₂Se₃ by over half.", "The gradients are those of the magnetic state, whose order, uneven filling of the orbitals or slight distortion can give a site a gradient or an asymmetry that the structure's symmetry forbids."], "caution": "The crystal's structure or ground state is in some doubt; see the notes after the results.", "values": {"sites": {"Ir": {"isomer_shift_mm_per_s": -0.18, "quadrupole_splitting_mm_per_s": -0.4, "Vzz_1e21_V_per_m2": -2.59, "asymmetry": 0, "Vzz_axis": "along c", "contact_hyperfine_field_T": null}}}, "structure": {"cell": {"a": 4.439, "c": 10.671}, "sites": [["Sr", "2g", 0, 0.5, 0.2477], ["Ni", "1a", 0, 0, 0], ["Ni", "2g", 0, 0.5, 0.6268], ["Ir", "1b", 0.5, 0.5, 0], ["Sn", "1c", 0.5, 0.5, 0.5], ["Sn", "1d", 0, 0, 0.5], ["Sn", "2g", 0, 0.5, 0.8691]], "relaxed_in": "r²SCAN", "starting_structure": "a calculated one from the Alexandria database"}, "ground_state": {"method": "r²SCAN", "program": "dft", "energy_above_hull_meV_per_atom": 31, "magnetic_order": "ferromagnetic", "kind_of_order_is_decided_in_this_method": false}, "notes_on_the_results": {"notes": ["The parameters are for atoms at rest. Velocities are for the γ ray of 73 keV. The splitting has the sign of eQVzz, for the ground level's tabulated quadrupole moment Q of +751 mb (Stone, IAEA, INDC(NDS)-0833, 2021).", "At Ir the calculation gives a contact hyperfine field of +50.0 T, counted as positive along the crystal's net spin moment.", "By Löwdin's projections in the DFT code, Ir's d orbitals hold 8.21 electrons, and dxy + dx²−y² − (dxz + dyz)/2 − dz² is −0.17, with z along the axis of Vzz. These counts move charge from anions to cations, so they compare only between sites with like neighbours, and to about 0.03 electron. A positive imbalance makes Vzz more positive, but uneven p orbitals, which aren't counted, often outweigh it.", "The isomer shift is against Ir metal, from the density at the nucleus by a straight line that is fitted to the measured shifts of 7 sites. So few sites make the known error itself unsure, and five of them are complex ions, which we calculated in salts of our own choice.", "The remaining notes are on the crystal's structure and ground state.", "The magnetic order is undecided, since the lowest states are too close to rank with confidence. DFT often gives a metal weak moments that the real one lacks, so this one's may not be real."]}, "run_times": {"this_property": ["r²SCAN single point with electric field gradients (10 atoms, 1,960 k-points, spin-polarised): 2.1 min on 16 vCPUs (Intel Xeon).", "r²SCAN single point with electric field gradients on a coarser k-mesh as a check (10 atoms, 864 k-points, spin-polarised): 2.7 min on 4 vCPUs (Intel Xeon).", "r²SCAN single point (10 atoms, 512 k-points, spin-polarised): 63 s on 16 vCPUs (AMD EPYC).", "Together these used 61 vCPU-minutes."]}}